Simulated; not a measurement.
{"formula": "ScGeSbO6", "space_group": "P4_2nm", "property": "point defect", "of": {"defect": "Mg on Sc's site"}, "method": {"name": "DD-RSH-CAM supercell at one k-point, with the atoms held where r²SCAN left them after a search in PBEsol, and corrected for its size", "program": "VASP 6.6.1, with our DFT code for the band gap and the permittivities, and pydefect 0.10.1 for the correction", "known_error": "Four deep acceptors' levels were 0.4 to 1.2 eV deeper than measured."}, "notes": ["Charges from +1 to −1 were calculated, in a supercell of 90 atoms whose images lie 10.3 Å apart. There, at one mean-value k-point, away from Γ, VASP relaxed eight defect structures with PBEsol, and then, with r²SCAN, the best at each charge that the defect held. A relaxation stops, often at its first step in the second functional, once it is predicted to gain under 4 meV more in the first or 8 meV in the second, and that gain is counted. One that runs out of steps may have up to 50 meV left. The size correction (after Kumagai and Oba) uses a static permittivity of 12.4 to 14.9 by axis.", "Only the nearest neighbours are listed, so longer bonds may be left out.", "In our tests on nine oxides of Zn, Cd or main-group metals, DD-RSH-CAM's gap was always wider than the measured one, by 0.7 eV on average. So this gap may be too wide, and levels may lie nearer one edge or both than is given.", "The remaining notes are on the crystal's structure and ground state.", "The gap in r²SCAN is typically 20 to 30% too narrow, by our tests."], "caution": "Some of these results are doubtful; see the notes after them.", "structure": {"cell": {"a": 4.631, "c": 9.16}, "sites": [["Sc", "2a", 0, 0, 0], ["Ge", "2a", 0, 0, 0.332], ["Sb", "2a", 0, 0, 0.6668], ["O", "4c", 0.184, 0.184, 0.4934], ["O", "4c", 0.1955, 0.1955, 0.1784], ["O", "4c", 0.2069, 0.2069, 0.8257]], "relaxed_in": "r²SCAN", "starting_structure": "a calculated one from the Alexandria database"}, "values": {"host_band_gap_eV": 5.11, "stable_charges": [0, -1], "further_charges_may_be_stable": true, "transition_levels": [{"charges": "0/-1", "above_valence_band_eV": 1.7, "below_conduction_band_eV": 3.41}]}, "ground_state": {"method": "r²SCAN", "program": "our DFT code", "energy_above_hull_meV_per_atom": 48, "magnetic_order": "none"}, "notes_on_the_results": {"notes": ["VASP then ran DD-RSH-CAM on two of the defect's structures and on the perfect cell, with the atoms held. Those are the states that were stable in r²SCAN or might become so, and the hybrid hasn't tested any other charge. The valence-band top is the perfect cell's highest level, moved by r²SCAN's step from its k-point to the true top, and the gap of 5.1 eV is DD-RSH-CAM's by our DFT code. These values leave out spin–orbit coupling, which hardly changes the ground state's gap. DD-RSH-CAM's share of exact exchange falls from 100% at short range to 24% at long range, which is the inverse of the crystal's electronic permittivity, and is half way between at 0.3 Å.", "As the Fermi level rises through the gap, the defect's charge goes from 0 to −1. (0/−1) lies 1.70 eV above the valence-band top and 3.41 eV below the conduction-band bottom. No positive state was found to be stable in the gap (but no starting structure put a second hole into the first one's distortion).", "Counting from the valence-band top, the study from r²SCAN's energies, in HSE06's gap of 3.8 eV, has (0/−1) at 0.82 eV. That puts (0/−1) 2.97 eV below HSE06's conduction-band bottom. That study's energy at a charge of 0 isn't plain r²SCAN's, whose self-interaction tends to spread a carrier. The trapped hole's energy is taken from its orbital, as calculated in the same structure without that carrier.", "At a charge of −1, it has 6 O at 2.04 to 2.08 Å, where Sc had 6 O at 2.08 Å. At a charge of 0, with one unpaired electron and 84% of the atoms' spin on one O, it has 6 O at 2.00 to 2.16 Å, where Sc had 6 O at 2.08 Å.", "At a charge of 0, DD-RSH-CAM leaves a force of 1.0 eV/Å, net of any in the perfect cell, on an atom, so that state might gain up to some tenths of an eV by relaxing. With self-interaction taken out, the study in r²SCAN traps a hole 0.82 eV from the valence-band top, at a charge of 0. Methods can differ by half an eV or more on such a carrier, even on one structure.", "The remaining notes are on the crystal's structure and ground state.", "The crystal lies 48 meV per atom above another structure of this formula, one from our own calculations in space group P321."]}, "run_times": {"this_property": ["Our DFT code, r²SCAN DFPT permittivity and Born charges with their ground state (18 atoms, 64 k-points, further k-points of its own for the field's response): 14 s on 16 vCPUs (AMD EPYC).", "Our DFT code, RPA@r²SCAN dielectric matrix at one q-point with its ground state (18 atoms, 4 k-points, 820 empty bands, 150 eV screening cutoff): 9 s on 16 vCPUs (AMD EPYC).", "Our DFT code, DD-RSH-CAM single point (18 atoms, 75 k-points): 25 s on 16 vCPUs (AMD EPYC).", "Our DFT code, r²SCAN single point (18 atoms, 75 k-points): 6 s on 4 vCPUs (AMD EPYC).", "Our DFT code, HSE06 single point (18 atoms, 75 k-points): 30 s on 16 vCPUs (AMD EPYC).", "Our DFT code, r²SCAN single point with band energies (18 atoms, 128 k-points, bands at 4 k-points): 9 s on 4 vCPUs (AMD EPYC).", "Our DFT code, r²SCAN DFPT Γ-point phonons, permittivity and Born charges with their ground state (18 atoms, 64 k-points, further k-points of its own for the field's response): 41 s on 16 vCPUs (AMD EPYC).", "pydefect, finite-size charge corrections, 13 runs: 2 to 3 s each on 4 vCPUs, summing to 30 s.", "Its runs, timed or not, include those on the perfect crystal, and the semilocal search for the defect's structures."]}}